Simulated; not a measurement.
{"formula": "AgScS2", "space_group": "P-3m1", "property": "point defect", "of": {"defect": "interstitial Ag"}, "method": {"name": "r²SCAN supercell at one k-point, searched from several starting structures in PBEsol, corrected for its size, and set against HSE06's band edges", "program": "VASP 6.6.1, with our DFT code for the band edges and the permittivity, and pydefect 0.10.1 for the correction"}, "notes": ["Charges from +3 to −1 were calculated, in a supercell of 48 atoms whose images lie 9.8 Å apart. There, at one mean-value k-point, away from Γ, VASP relaxed nine defect structures with PBEsol, and then, with r²SCAN, the best at each charge that the defect held. A relaxation stops, often at its first step in the second functional, once it is predicted to gain under 4 meV more in the first or 8 meV in the second, and that gain is counted. One that runs out of steps may have up to 50 meV left. The size correction (after Kumagai and Oba) uses a static permittivity of 15 to 30 by axis.", "Where Ag has a partly filled d or f shell, its levels are less sure, since r²SCAN misplaces such a shell.", "Only its likeliest places were calculated, so a lower one may have been missed. Only the nearest neighbours are listed, so longer bonds may be left out.", "The remaining notes are on the crystal's structure and ground state.", "r²SCAN puts Cu's and Ag's filled d levels too high, so such a compound's gap is typically 0.6 to 1.1 eV too narrow, and can close."], "caution": "Some of these results are doubtful; see the notes after them.", "values": {"host_band_gap_eV": 1.94, "stable_charges": [1, 0], "transition_levels": [{"charges": "+1/0", "above_valence_band_eV": 1.92, "below_conduction_band_eV": 0.01, "kind": "shallow donor"}], "formation_energy_with_fermi_level_at_valence_band_top_eV": {"+1": -0.22, "0": 1.71}, "formation_energy_with_fermi_level_in_mid_gap_eV": 0.75, "growth_for_these_energies": {"favours_the_defect": "most", "chemical_potentials_from_elements_at_0_K_eV": {"Ag": 0.0}, "in_equilibrium_with": ["elemental Ag"]}, "opposite_growth": {"chemical_potentials_from_elements_at_0_K_eV": {"Ag": -0.2}, "in_equilibrium_with": ["elemental S", "solid Sc₂S₃ from the Materials Project"], "adds_to_formation_energy_eV": 0.2}}, "structure": {"cell": {"a": 3.718, "c": 6.434}, "sites": [["Ag", "1a", 0, 0, 0], ["Sc", "1b", 0, 0, 0.5], ["S", "2d", "1/3", "2/3", 0.2739]], "relaxed_in": "r²SCAN", "starting_structure": "a calculated one from the Open Quantum Materials Database"}, "ground_state": {"method": "r²SCAN", "program": "our DFT code", "energy_above_hull_meV_per_atom": 0, "magnetic_order": "none"}, "notes_on_the_results": {"notes": ["Aligned by the mean electrostatic potential, HSE06's valence-band top lies 0.39 eV below r²SCAN's, and its conduction-band bottom 0.26 eV above r²SCAN's, whose gap is 1.29 eV with the supercell's settings. Unless it is said below, a deep level stays put while those edges move, so its depth changes by that edge's shift.", "The level (+1/0) is shallow: no deeper state of its electron was found by a search that began in PBEsol, and a hydrogen-like model with a calculated band mass of 0.57 free-electron masses binds it by roughly 0.013 eV.", "At a charge of +1, it has 4 S at 2.42 to 2.56 Å and 3 Ag at 2.88 to 2.92 Å, and 3 Ag atoms have moved 0.6 to 0.7 Å away from it.", "With the Fermi level less than 0.22 eV above the valence-band top its energy is below zero, so it would form until it had pushed the Fermi level back.", "Another form of this crystal is 4 meV per atom lower, so this one may be unstable to a distortion that this supercell can't hold."], "on_the_method": {"known_error": "This sort of defect wasn't checked systematically, but donors' levels deeper than 0.1 eV were 0.4 eV from measured ones on average, and anion vacancies' 0.6 eV; formation energies were 0.5 eV off for Schottky and Frenkel pairs, nearly all in halides, and a like calculation of neutral oxygen vacancies was 0.8 eV off."}}, "run_times": {"this_property": ["Our DFT code, r²SCAN single point (4 atoms, 144 k-points): 7 s on 4 vCPUs (Intel Xeon).", "Our DFT code, HSE06 single point with band energies (4 atoms, 243 k-points, bands at 3 k-points): 30 s on 16 vCPUs (Intel Xeon).", "Our DFT code, r²SCAN single point with band energies (4 atoms, 288 k-points, bands at 4 k-points): 8 s on 4 vCPUs (Intel Xeon).", "Our DFT code, r²SCAN DFPT Γ-point phonons, permittivity and Born charges with their ground state (4 atoms, 243 k-points, further k-points of its own for the field's response): 41 s on 4 vCPUs (AMD EPYC).", "Our DFT code, r²SCAN DFPT Γ-point phonons with their ground state (4 atoms, 972 k-points): 13 s on 16 vCPUs (AMD EPYC).", "pydefect, finite-size charge corrections, 9 runs: 2 to 3 s each on 4 vCPUs, summing to 19 s.", "Its runs, timed or not, include those on the perfect crystal, and any on an element, but not those behind its hull of competing phases."]}}